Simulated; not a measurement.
{"formula": "MgTe", "space_group": "I4/m", "property": "relaxed structure and formation energy", "method": {"name": "r²SCAN+rVV10", "program": "dft"}, "notes": ["A learned potential took the relaxation's first steps, and DFT finished it. No distortion of lower symmetry was looked for, except any that an order of spins or orbitals brings, so the crystal may be unstable against one.", "The values with spin–orbit coupling rest on a further run, with no atom moved. All the others leave it out.", "The hull is built from a list of measured and predicted phases of these elements, in the same method. Most of those were relaxed by a learned potential and then loosely by DFT, which in a few left the potential's cell as it was.", "The formation energy is relative to hcp Mg and trigonal Te.", "The gap in r²SCAN+rVV10 is typically 20 to 30% too narrow, by our tests.", "With spin–orbit coupling a gap in r²SCAN+rVV10 is usually too narrow, so it needn't be nearer the real one than the gap without."], "caution": "Some of these results are doubtful; see the notes after them.", "values": {"formation_energy_eV_per_atom": -0.918, "energy_above_hull_meV_per_atom": 111, "cohesive_energy_eV_per_atom": 3.08, "band_gap_eV": 3.04, "gap_is_direct": true, "least_direct_gap_eV": 3.04, "density_g_per_cm3": 3.23, "volume_Å3_per_atom": 39.02, "magnetic_order": "none", "formation_energy_with_spin_orbit_eV_per_atom": -0.909, "band_gap_with_spin_orbit_eV": 2.88, "least_direct_gap_with_spin_orbit_eV": 2.88, "dimensions_of_bonding": 3, "is_polar": false, "nearest_neighbours_Å": {"Mg–Te": 2.75}, "neighbours": {"Mg": "4 Te (1 at 2.75, 2 at 2.79 and 1 at 2.82 Å) [MgTe₄ tetrahedron, angles 97 to 122°]", "Te": "4 Mg (1 at 2.75, 2 at 2.79 and 1 at 2.82 Å)"}, "shortest_distances_of_other_pairs_Å": {"Mg–Mg": 3.7}, "lowest_mixture_of_other_formulas": [{"formula": "MgTe2", "space_group": "Pa-3", "share_of_atoms": 0.75, "formation_energy_eV_per_atom": -0.716, "structure_is_from": "the Materials Project"}, {"formula": "Mg", "share_of_atoms": 0.25}], "energy_above_that_mixture_meV_per_atom": -382}, "measured": ["Measured on MgTe (F-43m): band gap 3.6 eV.", "Measured on MgTe (zincblende, F-43m): band gap 3.4 eV (direct, low temperature).", "Measured on MgTe (phase not stated): band gap 3.49 eV.", "Measured on MgTe (F-43m): band gap 3.5 eV (quoted in the Experimental column of Table 1).", "Measured on MgTe (phase not stated): cohesive energy 571 kJ/mol (heats of formation).", "Measured on MgTe (phase not stated): cohesive energy 132 kcal/mol (four-coordinate structure).", "Measured on MgTe (wurtzite, P63mc): density 3.85 g/cm³.", "Measured on MgTe (phase not stated): formation enthalpy -50 kcal/mol, or -1.08 eV/atom (298 K).", "Measured on MgTe (wurtzite, P63mc): formation enthalpy -209.2 kJ/mol (298 K).", "Measured on MgTe (wurtzite (B4), P63mc): formation enthalpy -208 kJ/mol (298 K).", "Measured on MgTe (P63mc): volume 32.42 Å³/atom (diffraction).", "Measured on MgTe (P63mc): volume 33.00 Å³/atom (diffraction)."], "structure": {"cell": {"a": 11.714, "c": 4.55}, "sites": [["Mg", "8h", 0.1337, 0.2948, 0], ["Te", "8h", 0.1007, 0.7234, 0]], "relaxed_in": "r²SCAN+rVV10", "before_relaxation": {"source": "a calculated one from the Alexandria database", "space_group": "I4/m", "cell": {"a": 11.872, "c": 4.597}, "sites": [["Mg", "8h", 0.1316, 0.2928, 0], ["Te", "8h", 0.103, 0.7216, 0]]}}, "notes_on_the_results": {"notes": ["In a separate calculation of its elastic constants at 0 K, a strain lowered the structure's energy, so it came out mechanically unstable. These values are for it undistorted.", "Through its 4 Te, Mg shares edges with 2 Mg, and corners with 8 Mg (Mg–Te–Mg 109 to 148°).", "The crystal lies 111 meV per atom above another structure of this formula, a measured one (COD 1538744) in space group P6_3mc. That structure has a formation energy of −1.029 eV per atom and 33.2 Å³ per atom, and is listed with 4 atoms in its primitive cell. On its own mesh of k-points, that structure's gap is 3.2 eV in r²SCAN+rVV10.", "No moments survive from a start with parallel spins.", "The band gap is direct, at Γ."], "on_the_method": {"known_error": "On compounds with a large volume per atom in our tests, it missed measured formation enthalpies by 0.06 eV per atom and volumes by 1.7% on average. Its competing phases and elements may have used any of our builds. Put on one zero, their energies agreed within 0.13 meV per atom in nine of ten, but about one magnetic run in fifty ended in another state."}}, "run_times": {"relaxation_and_ground_state": ["The learned potential PET-MAD, first guess at the structure, which DFT may not use (8 atoms): 11 s on 4 vCPUs (Intel Xeon).", "r²SCAN+rVV10 single point, 2 runs (8 atoms): 7 s (45 k-points, spin-polarised) and 8 s (24 k-points) on 4 vCPUs (Intel Xeon).", "r²SCAN+rVV10 relaxation (8 atoms, 45 k-points, 6 steps): 15 s on 4 vCPUs (AMD EPYC).", "r²SCAN+rVV10 relaxation (8 atoms, 160 k-points, 4 steps): 6 s on 16 vCPUs (AMD EPYC).", "r²SCAN+rVV10 single point with band energies, 2 runs (8 atoms, 45 k-points): 7 s (bands at 3 k-points) and 10 s (bands at 36 k-points) on 4 vCPUs.", "r²SCAN+rVV10+SOC single point with band energies, 2 runs (8 atoms, 24 k-points): 6 s (bands at 6 k-points) and 6 s (with a search for the band edges over many further k-points) on 16 vCPUs (AMD EPYC).", "Together these used 8.7 vCPU-minutes."]}}